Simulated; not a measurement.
{"film": "amorphous InGaZnO₄ of low density (4.75 g/cm³)", "defect": "an oxygen vacancy", "method": "Plane-wave PAW DFT in VASP 6.6.1, with the potentials In_d, Ga_d_GW, Zn, O and H, at 450 eV, in a periodic amorphous cell of about 72 metal atoms, made self-consistent at the one k-point (¼, ¼, ¼). Each run begins with a rough one in PBEsol, which in a charged cell gives a BRMIX warning, as it starts from neutral atoms. Every run is a single point at a structure that r²SCAN relaxed in our DFT code, in a cell that a learned potential had quenched. A defect's structure is a minimum from a search about one site. It needn't be the lowest there, nor its charge the stable one. The cell has one defect for about 100 O, and a uniform background cancels any charge. Its O are matched to the perfect film's by the least movement, which also names any vacant site, and a distance from the defect is from the nearest of that site and its H. The O K edge is the absorption of X-rays by one O's 1s electron, in the dipole approximation, as the mean of three polarisations. The cell is made self-consistent, without spin, with a whole 1s electron or half of one taken from that O and from the cell, in the meta-GGA r²SCAN or LAK. With that density held, the empty levels are found at four special k-points. A line's energy is its level, plus the cost in total energy of the whole hole in the same functional, plus one constant for each method, which puts crystalline ZnO's highest peak at 537.6 eV, the median of seven published spectra, which span 1.1 eV. Lines are Gaussians, 1 eV wide at half height, and there are no vibrations or excitations of a second electron. Everything is for 528 to 548 eV. The edge is where the cross-section first reaches 0.25 Mb, the mean energy is weighted by it, and a peak is a maximum that stands out by 3% of the highest. An initial-state shift is the depth of r²SCAN's 1s level with no hole, less the mean in the perfect cell. For that, the levels of the half of the atoms that lie furthest from the defect are aligned with the perfect cell's. The O is the hydroxyl's, or at a vacancy the one within 4 Å whose level the vacancy changes most, up or down. It's compared with the O at the same site of the perfect film. A film's spectrum would be the mean over all its O. The initial-state shifts aren't corrected for the charged defect's periodic images or background. In, Ga and Zn count as bonded to O within 2.65, 2.35 and 2.5 Å, and to H within 2.45, 2.2 and 2.25, and H to O within 1.3.", "film's_making": "The film is modelled by 8 cubic, periodic and stoichiometric cells of 168 atoms, with no surface and no hydrogen of their own. A learned potential cooled each from a melt, at 10 K/ps from 1,900 to 700 K, in a swollen box that it then released, which left it less dense, with wider voids. r²SCAN relaxed the cells to zero pressure, though a cube keeps a shear stress of about 1 GPa, and aged them: it put a vacancy (neutral, and +2) or a proton at each O, or a hydride beside each metal atom, relaxed, undid that and relaxed again, and kept any form that was over 0.04 eV lower with no O–O or metal–metal bond. A wider search can still find lower ones. A sputtered or ALD film isn't made so, and its structure may differ.", "known_errors": "At three sites in r²SCAN with a whole hole, a 3×3×3 mesh in place of the four k-points changed the cross-section by 1% on average, and moved the edge and peaks by at most 0.1 eV, though a faint peak can come or go. No larger cell was tried, and no second code has repeated a spectrum.", "lab_check": "Six measured peaks of crystalline β-Ga₂O₃, In₂O₃ and Mg(OH)₂ were compared with our nearest ones. On the scale that we had fixed beforehand, from the highest peaks of ZnO and MgO, r²SCAN's with a whole hole were 1.0 eV off on average, or 30% of the peaks' spacing, which misses our bar of 15%. That matched different peaks of MgO, so after seeing the spectra we set the scale here on ZnO alone. On it the miss is 0.5 eV (15%) with a whole hole in either functional, which is no fresh test. Half a hole does as well on the oxides, but gives no separate first peak in the hydroxide. The heights weren't checked, and we found no measured spectrum of a film like these or of a defect.", "series": "O K edges: oxygen vacancies in amorphous InGaZnO₄ of low density (4.75 g/cm³)", "cell": {"name": "cell 6, site 164", "atoms_with_no_defect": "In24 Ga24 Zn24 O96", "side_Å": 13.84, "film's_density_g/cm³": 4.75}, "charge": "+2", "metals_about_the_vacant_site_in_the_perfect_film": "In3", "atoms_within_4_Å_of_the_defect_or_described_below,_by_their_numbers_in_this_cell,_xyz_in_Å": "the vacant site: 0.00 0.00 0.00; In 17: 0.51 -0.83 2.00; In 16: -2.06 0.84 0.61; O 112: -0.01 -2.35 -0.69; O 125: -0.83 0.80 2.23; In 20: 1.20 2.06 -0.95; O 144: -0.89 2.39 -0.43; O 155: 2.42 0.27 1.16; O 157: -1.21 -2.06 1.89; Ga 39: 1.69 -2.86 -0.15; O 138: 0.32 1.69 -2.88; O 103: -3.28 -0.17 -0.66; O 122: 2.73 0.91 -1.83; O 161: -0.86 -1.00 -3.17; O 114: 1.90 -2.39 1.59; O 74: 1.81 3.05 0.78; Zn 56: 0.74 -0.13 -3.59; Ga 46: -0.68 -2.67 -2.43; O 118: 2.88 -2.06 -1.32; In 13: -1.67 -3.40 0.33; In 7: 3.83 -0.30 -0.50", "about_this_form": ["A wider search in r²SCAN has since found a lower form at this site and charge.", "The film doesn't go back once this defect is undone, so its changes include a lasting rearrangement."], "O": "atom 125", "is": "the most changed O within 4 Å", "neighbours_(and_how_many_O_each_metal_has)": "Zn at 2.03 Å (5 O), In at 2.04 Å (4 O), In at 2.13 Å (5 O)", "from_the_defect_Å": 2.52, "in_the_perfect_film": "Zn at 1.91 Å (4 O), In at 2.10 Å (5 O), In at 2.19 Å (6 O)", "moved_from_there_Å": 0.46, "initial-state_shift_in_r²SCAN_eV": 0.57, "of_which_the_change_from_the_perfect_film_eV": 0.9, "absorption_in_the_perfect_film": {"cross-section_in_Mb_at_every_0.5_eV_from_528_eV": {"r²SCAN, whole hole": "0.00 0.00 0.00 0.00 0.02 0.07 0.19 0.39 0.57 0.71 0.93 1.12 1.02 0.79 0.62 0.57 0.58 0.57 0.50 0.49 0.59 0.64 0.59 0.55 0.53 0.48 0.44 0.43 0.42 0.44 0.45 0.41 0.39 0.40 0.40 0.38 0.36 0.36 0.35 0.35 0.37", "r²SCAN, half a hole": "0.00 0.00 0.00 0.01 0.05 0.13 0.26 0.39 0.49 0.66 0.95 1.16 1.15 0.94 0.78 0.75 0.76 0.68 0.57 0.62 0.72 0.75 0.72 0.70 0.64 0.58 0.56 0.53 0.54 0.54 0.51 0.47 0.47 0.48 0.47 0.44 0.42 0.41 0.39 0.39 0.41", "LAK, whole hole": "0.00 0.00 0.00 0.00 0.03 0.08 0.21 0.41 0.61 0.79 0.97 1.07 0.95 0.76 0.60 0.54 0.55 0.51 0.44 0.45 0.56 0.61 0.57 0.55 0.52 0.46 0.43 0.43 0.42 0.43 0.45 0.42 0.39 0.38 0.38 0.36 0.35 0.34 0.33 0.34 0.37"}, "peaks_in_eV_(and_Mb)": {"r²SCAN, whole hole": "533.6 (1.13), 538.4 (0.64)", "r²SCAN, half a hole": "533.7 (1.19), 538.4 (0.75)", "LAK, whole hole": "533.4 (1.07), 538.4 (0.61)"}, "edge_eV": {"r²SCAN, whole hole": 531.16, "r²SCAN, half a hole": 530.98, "LAK, whole hole": 531.1}, "mean_energy_eV": {"r²SCAN, whole hole": 538.3, "r²SCAN, half a hole": 538.42, "LAK, whole hole": 538.22}}, "absorption_with_the_defect": {"cross-section_in_Mb_at_every_0.5_eV_from_528_eV": {"r²SCAN, whole hole": "0.00 0.00 0.00 0.03 0.19 0.35 0.25 0.42 0.78 0.80 0.70 0.77 0.80 0.69 0.58 0.56 0.64 0.65 0.58 0.55 0.55 0.53 0.51 0.52 0.47 0.44 0.42 0.42 0.45 0.48 0.51 0.49 0.46 0.43 0.38 0.33 0.32 0.35 0.35 0.31 0.30", "r²SCAN, half a hole": "0.00 0.00 0.00 0.05 0.23 0.35 0.38 0.58 0.76 0.74 0.75 0.90 0.92 0.81 0.71 0.74 0.82 0.76 0.67 0.66 0.67 0.64 0.64 0.62 0.57 0.52 0.51 0.54 0.55 0.60 0.60 0.55 0.52 0.49 0.42 0.40 0.41 0.41 0.37 0.34 0.35", "LAK, whole hole": "0.00 0.00 0.00 0.06 0.26 0.30 0.22 0.48 0.79 0.78 0.75 0.79 0.75 0.66 0.57 0.57 0.63 0.61 0.56 0.54 0.51 0.48 0.47 0.48 0.46 0.44 0.41 0.40 0.44 0.48 0.52 0.49 0.46 0.43 0.37 0.32 0.32 0.33 0.33 0.30 0.31"}, "peaks_in_eV_(and_Mb)": {"r²SCAN, whole hole": "530.5 (0.35), 532.2 (0.84), 533.8 (0.81), 536.3 (0.67), 543.1 (0.51), 546.7 (0.35)", "r²SCAN, half a hole": "532.1 (0.77), 533.8 (0.94), 536.0 (0.82), 542.8 (0.61)", "LAK, whole hole": "530.3 (0.32), 532.2 (0.82), 533.5 (0.79), 536.1 (0.64), 543.0 (0.52)"}, "edge_eV": {"r²SCAN, whole hole": 530.12, "r²SCAN, half a hole": 530.05, "LAK, whole hole": 529.98}, "mean_energy_eV": {"r²SCAN, whole hole": 538.15, "r²SCAN, half a hole": 538.19, "LAK, whole hole": 538.07}}, "change_from_the_perfect_film_eV": {"edge": {"r²SCAN, whole hole": -1.05, "r²SCAN, half a hole": -0.93, "LAK, whole hole": -1.11}, "mean energy": {"r²SCAN, whole hole": -0.15, "r²SCAN, half a hole": -0.23, "LAK, whole hole": -0.15}}, "run_times": ["r²SCAN ground state, with core levels and field gradients, in VASP, 2 runs (167 to 168 atoms): 1,042 to 1,453 s each on 16 vCPUs (AMD EPYC, Intel Xeon).", "r²SCAN single point with a core hole, and its absorption at that density, in VASP, 2 runs (167 to 168 atoms): 2,417 to 3,401 s each on 16 vCPUs (AMD EPYC, Intel Xeon).", "r²SCAN single point with half a core hole, and its absorption at that density, in VASP, 2 runs (167 to 168 atoms): 3,497 to 3,661 s each on 16 vCPUs (AMD EPYC).", "LAK single point with a core hole, and its absorption at that density, in VASP, 2 runs (167 to 168 atoms): 3,315 to 4,173 s each on 16 vCPUs (AMD EPYC).", "LAK ground state, with core levels and field gradients, in VASP, 2 runs (167 to 168 atoms): 980 to 1,189 s each on 16 vCPUs (AMD EPYC, Intel Xeon)."]}